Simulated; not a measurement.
{"formula": "FeNiIrGa", "space_group": "F-43m", "property": "relaxed structure and formation energy", "method": {"name": "r²SCAN", "program": "dft", "known_error": "On magnetic metals in our tests, it missed measured formation enthalpies by 0.08 eV per atom and volumes by 2% on average. Its competing phases and elements may have used any of our builds. Put on one zero, their energies agreed within 0.13 meV per atom in nine of ten, but about one magnetic run in fifty ended in another state."}, "notes": ["A learned potential took the relaxation's first steps, and DFT finished it. No distortion of lower symmetry was looked for, except any that an order of spins or orbitals brings, so the crystal may be unstable against one.", "The values with spin–orbit coupling rest on a further run, with no atom moved and the spins started along c. All the others leave it out.", "The hull is built from a list of measured and predicted phases of these elements, in the same method. Most of those were relaxed by a learned potential and then loosely by DFT, which in a few left the potential's cell as it was.", "In our tests the cohesive energies of 22 transition metals missed by 0.4 eV per atom on average, and a compound carries its elements' errors in proportion.", "The states at the Fermi level are averaged over about 0.1 eV.", "Our list of phases has no other structure of this formula, so none was compared.", "r²SCAN puts the magnetic metals Cr, Fe and Co too low in energy beside many of their compounds, so one that has been made can seem unstable, most of all where that element is among its competing phases. In our tests, the formation energies of CoSb, Co₂P, Zr₂Co, HfCo₂, FeGe, FeSi and Cr₃Si lay about 0.1 to 0.2 eV per atom above measured ones, but those of Pt's alloys with Cr or Fe (CrPt₃, FePt, FePt₃ and Fe₃Pt) lay about as far below.", "r²SCAN can give a metal moments that are too large, or that the real one lacks, and can choose the wrong order."], "caution": "Some of these results are doubtful; see the notes after them.", "structure": {"cell": {"a": 5.899}, "sites": [["Fe", "4a", 0, 0, 0], ["Ni", "4c", 0.25, 0.25, 0.25], ["Ir", "4d", 0.75, 0.75, 0.75], ["Ga", "4b", 0.5, 0.5, 0.5]], "relaxed_in": "r²SCAN", "before_relaxation": {"source": "a calculated one from the Alexandria database", "space_group": "F-43m", "cell": {"a": 5.938}, "sites": [["Fe", "4a", 0, 0, 0], ["Ni", "4c", 0.25, 0.25, 0.25], ["Ir", "4d", 0.75, 0.75, 0.75], ["Ga", "4b", 0.5, 0.5, 0.5]]}}, "values": {"formation_energy_eV_per_atom": -0.287, "energy_above_hull_meV_per_atom": 32, "cohesive_energy_eV_per_atom": 5.11, "band_gap_eV": 0.0, "states_at_fermi_level_per_eV_per_atom": 0.86, "unenhanced_sommerfeld_coefficient_mJ_per_K2_per_mol_of_atoms": 2.02, "density_g_per_cm3": 12.18, "volume_Å3_per_atom": 12.83, "magnetic_order": "ferromagnetic", "kind_of_order_is_decided_in_this_method": true, "net_moment_μB_per_formula_unit": 4.07, "formation_energy_with_spin_orbit_eV_per_atom": -0.279, "band_gap_with_spin_orbit_eV": 0.0, "states_at_fermi_level_with_spin_orbit_per_eV_per_atom": 0.83, "dimensions_of_bonding": 3, "is_polar": false, "nearest_neighbours_Å": {"Fe–Ir": 2.55, "Fe–Ni": 2.55, "Ni–Ga": 2.55}, "neighbours": {"Fe": "4 Ni at 2.55 Å, 4 Ir at 2.55 Å and 6 Ga at 2.95 Å", "Ni": "4 Fe at 2.55 Å, 4 Ga at 2.55 Å and 6 Ir at 2.95 Å", "Ir": "4 Fe at 2.55 Å, 4 Ga at 2.55 Å and 6 Ni at 2.95 Å", "Ga": "4 Ni at 2.55 Å, 4 Ir at 2.55 Å and 6 Fe at 2.95 Å"}, "lowest_mixture_of_other_formulas": [{"formula": "Fe3Ir3Ga2", "space_group": "Ibam", "share_of_atoms": 0.526, "formation_energy_eV_per_atom": -0.338, "structure_is_from": "our own calculations"}, {"formula": "Ni5Ga3", "space_group": "Cmmm", "share_of_atoms": 0.21, "formation_energy_eV_per_atom": -0.359, "structure_is_from": "the Materials Project"}, {"formula": "Fe2Ni9Ga", "space_group": "P4/mmm", "share_of_atoms": 0.158, "formation_energy_eV_per_atom": -0.182, "structure_is_from": "Alexandria"}, {"formula": "Ir2FeGa", "space_group": "Fm-3m", "share_of_atoms": 0.105, "formation_energy_eV_per_atom": -0.35, "structure_is_from": "the Materials Project"}], "energy_above_that_mixture_meV_per_atom": 32, "lower_form_from_the_search_of_magnetic_orders": {"space_group": "I-4m2", "cell": {"a": 4.291, "c": 5.577}, "sites": [["Fe", "2a", 0, 0, 0], ["Ni", "2c", 0, 0.5, 0.25], ["Ir", "2d", 0, 0.5, 0.75], ["Ga", "2b", 0, 0, 0.5]]}}, "notes_on_the_results": {"notes": ["In a separate calculation of its elastic constants at 0 K, a strain lowered the structure's energy, so it came out mechanically unstable. These values are for it undistorted.", "The search of magnetic orders also led to another form, with space group I-4m2 and 12.84 Å³ per atom, which is 9 meV per atom lower, and which the energy above the hull doesn't count. That form is ferromagnetic, with moments of up to 3.20 μB within atomic spheres.", "Neighbours in that form: Fe has 4 Ni at 2.56 Å, 4 Ir at 2.56 Å and 2 Ga at 2.79 Å. Ni has 4 Fe at 2.56 Å, 4 Ga at 2.56 Å and 2 Ir at 2.79 Å. Ir has 4 Fe at 2.56 Å, 4 Ga at 2.56 Å and 2 Ni at 2.79 Å. Ga has 4 Ni at 2.56 Å, 4 Ir at 2.56 Å and 2 Fe at 2.79 Å.", "The other values and the later notes are of the crystal, and not of that form.", "The formation energy is relative to ferromagnetic bcc Fe, ferromagnetic fcc Ni, fcc Ir and α-Ga."]}, "run_times": {"relaxation_and_ground_state": ["The learned potential PET-OMat, first guess at the structure, which DFT may not use (4 atoms): 11 s on 4 vCPUs (AMD EPYC).", "r²SCAN single point, 12 runs: from 3 s (4 atoms, 9×9×9 k-mesh, light settings) to 60 s (16 atoms, 216 k-points, spin-polarised, light settings) on 4 vCPUs, summing to 2.7 min.", "r²SCAN single point, 2 runs (16 atoms, spin-polarised): 16 s (256 k-points, light settings) and 28 s (432 k-points) on 16 vCPUs (Intel Xeon).", "r²SCAN relaxation (4 atoms, 9×9×9 k-mesh, spin-polarised, 5 steps): 9 s on 4 vCPUs (AMD EPYC).", "r²SCAN relaxation, 5 runs (spin-polarised): from 8 s (8 atoms, 392 k-points, 5 steps) to 36 s (16 atoms, 196 k-points, 6 steps) on 16 vCPUs, summing to 86 s.", "r²SCAN single point with band energies (4 atoms, 16×16×16 k-mesh, bands at 145 k-points, spin-polarised): 15 s on 4 vCPUs (AMD EPYC).", "r²SCAN single point with density of states (4 atoms, 14×14×14 k-mesh, spin-polarised): 13 s on 4 vCPUs (AMD EPYC).", "r²SCAN+SOC single point with density of states (4 atoms, 14×14×14 k-mesh): 44 s on 16 vCPUs (Intel Xeon).", "Together these used 60 vCPU-minutes."]}}